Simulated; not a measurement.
{"formula": "BaWS4", "space_group": "P2_1/c", "property": "effective masses", "method": {"name": "r²SCAN+rVV10 without spin–orbit coupling or phonons, as the bare bands' conductivity masses, averaged over each edge's carriers at 300 K", "program": "The DFT code and BoltzTraP2 26.3.1", "known_error": "In our tests against HSE06 with spin–orbit coupling, r²SCAN's mean masses were 8% off for the electrons of 12 semiconductors and 13% off for the holes of nine, which were mostly too light."}, "notes": ["A carrier's mass is the harmonic mean over directions.", "The distance to the next band is the least at one k-point, among the states within 0.1 eV of the edge.", "Coordinates of k are in the reciprocal axes of the conventional cell.", "The remaining notes are on the crystal's structure and ground state.", "The gap in r²SCAN+rVV10 is typically 20 to 30% too narrow, by our tests."], "values": {"electron_mass_mₑ": 1.9, "electron_masses_by_direction_mₑ": {"at 19° from the normal to the bc plane": 1.1, "along b": 2.4, "at 19° from c": 4.2}, "electron_density_of_states_mass_mₑ": 2.7, "effective_density_of_conduction_states_at_300_K_per_cm3": 1.1e+20, "conduction_bottom_at": "zone-boundary point k = (0.5, 0, 0)", "distance_to_the_next_conduction_band_eV": 0.01, "hole_mass_mₑ": 1.7, "hole_masses_by_direction_mₑ": {"at 8° from the normal to the bc plane": 0.86, "along b": 2.5, "at 8° from c": 5.1}, "hole_density_of_states_mass_mₑ": 1.9, "effective_density_of_valence_states_at_300_K_per_cm3": 6.6e+19, "valence_top_at": "zone-boundary point k = (0.5, 0, 0)", "distance_to_the_next_valence_band_eV": 0.07}, "structure": {"cell": {"a": 8.153, "b": 9.485, "c": 10.87, "beta": 126.65}, "sites": [["Ba", "4e", 0.1417, 0.1772, 0.2573], ["W", "4e", 0.3239, 0.6787, 0.2045], ["S", "4e", 0.1069, 0.6442, 0.6227], ["S", "4e", 0.2353, 0.5128, 0.2952], ["S", "4e", 0.331, 0.6058, 0.0177], ["S", "4e", 0.37, 0.2513, 0.1126]], "relaxed_in": "r²SCAN+rVV10", "starting_structure": "a calculated one from the Alexandria database"}, "ground_state": {"method": "r²SCAN+rVV10", "program": "dft", "energy_above_hull_meV_per_atom": 51, "magnetic_order": "none"}, "run_times": {"this_property": ["r²SCAN+rVV10 single point with band energies, 5 runs (24 atoms, 16 k-points): from 14 s (bands at 32 k-points) to 73 s (bands at 320 k-points) on 16 vCPUs (AMD EPYC), summing to 3.7 min.", "r²SCAN+rVV10 single point with band energies (24 atoms, 16 k-points, bands at 1 k-point): 20 s on 4 vCPUs (AMD EPYC).", "BoltzTraP2, band interpolation and Boltzmann transport (24 atoms, 12 bands, 474 irreducible k-points): 4 s on 4 vCPUs (Intel Xeon).", "Together these used 61 vCPU-minutes."]}}